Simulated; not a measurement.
{"formula": "Sr3MnSb2O9", "space_group": "P-3m1", "property": "phonon spectrum", "method": {"name": "harmonic phonons by finite displacements in r²SCAN+U", "program": "Our DFT code for the forces and phonopy 4.13 for the dynamical matrices, with our own scripts for the force constants, their interpolation and the sums", "known_error": "In our tests of r²SCAN, 11 of 136 crystals with a measured structure had an imaginary mode, and in 7 crystals whose lowest mode was at 20i to 73i cm⁻¹, VASP's lay within 9 cm⁻¹ of it. Those tests had phonopy's usual interpolation, and not this one, which hasn't been tested against measurement. It's least sure for the softest sound waves, which it can make too stiff or too soft, above all in layers, chains or molecules."}, "notes": ["The force constants are from frozen waves at 6 distinct wavevectors, on a superlattice that is at least 11 Å across.", "Its magnetic state has less symmetry than its space group, as has any distortion that comes with it, which can split modes, and where it makes two kinds of one named point, the softer is listed.", "The electrons are smeared by 0.15 eV, which weakens any anomaly that comes from the Fermi surface.", "The zone's boundary is listed only where a wave doubles the cell.", "r²SCAN can invent an imaginary mode in a magnetic metal: in our test it gave a stable ferromagnet (hcp Co) a large one, in two programs.", "The k-points can move a metal's low modes far: in our tests a denser mesh raised one by half in one metal, and made a large imaginary one real in another.", "A negative frequency is an imaginary one.", "The values leave out spin–orbit coupling.", "The remaining notes are on the crystal's structure and ground state.", "A non-collinear magnetic order, of which none was calculated, may be lower.", "r²SCAN+U can choose the wrong magnetic order, or give one to a crystal that really has none."], "caution": "Some of these results are doubtful; see the notes after them.", "values": {"has_imaginary_modes": true, "most_imaginary_frequency_cm-1": -154, "most_imaginary_at": "A", "highest_frequency_cm-1": 758, "optical_frequencies_at_gamma_cm-1": [-114, -104, -104, -24, 79, 80, 80, 80, 87, 93, 93, 104, 106, 115, 116, 195, 196, 213, 233, 235, 238, 248, 275, 276, 282, 283, 303, 351, 351, 359, 359, 374, 407, 565, 567, 644, 645, 676, 685, 686, 732, 752], "frequencies_at_zone_boundary_cm-1": {"A": [-154, -154, -152, 65, 66, 66, 66, 91, 91, 99, 111, 118, 119, 119, 119, 119, 128, 145, 180, 202, 209, 210, 225, 227, 280, 280, 282, 282, 296, 329, 329, 358, 371, 371, 395, 414, 555, 557, 657, 660, 677, 678, 725, 739, 756], "M": [-139, 67, 73, 83, 84, 87, 88, 95, 102, 108, 109, 109, 123, 128, 133, 138, 175, 176, 190, 213, 215, 227, 227, 240, 250, 263, 282, 295, 305, 317, 323, 358, 365, 397, 405, 410, 557, 626, 636, 660, 678, 692, 724, 741, 742], "L": [-104, 62, 71, 76, 77, 78, 87, 101, 103, 104, 106, 109, 120, 133, 133, 137, 155, 198, 199, 208, 218, 231, 232, 235, 238, 278, 280, 292, 299, 314, 329, 341, 344, 398, 409, 424, 567, 625, 648, 652, 686, 694, 716, 730, 742]}, "dispersion_cm-1": {"(ζ, 0, 0)": {"ζ = 0": [-114, -104, -104, -24, 0, 0, 0, 79, 80, 80, 80, 87, 93, 93, 104, 106, 115, 116, 195, 196, 213, 233, 235, 238, 248, 275, 276, 282, 283, 303, 351, 351, 359, 359, 374, 407, 565, 567, 644, 645, 676, 685, 686, 732, 752], "ζ = 1/4*": [-127, -65, 26, 58, 60, 78, 84, 87, 89, 94, 101, 104, 109, 111, 118, 131, 137, 151, 190, 209, 212, 229, 229, 238, 258, 258, 271, 290, 314, 329, 329, 341, 363, 364, 397, 414, 563, 585, 650, 658, 672, 685, 709, 740, 753], "ζ = 1/2": [-139, 67, 73, 84, 84, 87, 89, 95, 103, 109, 109, 109, 123, 129, 132, 138, 176, 177, 190, 212, 215, 227, 229, 240, 251, 263, 283, 296, 305, 319, 322, 358, 365, 398, 405, 411, 560, 624, 637, 660, 679, 692, 732, 740, 753]}, "(ζ, ζ, 0)": {"ζ = 0": [-114, -104, -104, -24, 0, 0, 0, 79, 80, 80, 80, 87, 93, 93, 104, 106, 115, 116, 195, 196, 213, 233, 235, 238, 248, 275, 276, 282, 283, 303, 351, 351, 359, 359, 374, 407, 565, 567, 644, 645, 676, 685, 686, 732, 752], "ζ = 1/3*": [-50, -48, -47, 71, 83, 84, 84, 92, 93, 106, 116, 116, 134, 135, 152, 181, 181, 187, 197, 204, 214, 216, 224, 224, 274, 274, 280, 305, 306, 306, 329, 348, 348, 404, 405, 411, 573, 619, 620, 681, 683, 695, 733, 733, 744], "ζ = 1/2": [-139, 67, 73, 84, 84, 87, 89, 95, 103, 109, 109, 109, 123, 129, 132, 138, 176, 177, 190, 212, 215, 227, 229, 240, 251, 263, 283, 296, 305, 319, 322, 358, 365, 398, 405, 411, 560, 624, 637, 660, 679, 692, 732, 740, 753]}, "(0, 0, ζ)": {"ζ = 0": [-114, -104, -104, -24, 0, 0, 0, 79, 80, 80, 80, 87, 93, 93, 104, 106, 115, 116, 195, 196, 213, 233, 235, 238, 248, 275, 276, 282, 283, 303, 351, 351, 359, 359, 374, 407, 565, 567, 644, 645, 676, 685, 686, 732, 752], "ζ = 1/4*": [-139, -134, -134, 39, 40, 75, 77, 77, 87, 91, 91, 97, 104, 105, 109, 117, 118, 135, 202, 203, 208, 215, 232, 234, 265, 266, 279, 293, 293, 334, 336, 336, 368, 368, 369, 418, 560, 562, 650, 651, 682, 683, 699, 734, 757], "ζ = 1/2": [-154, -154, -152, 65, 66, 66, 66, 91, 91, 99, 111, 118, 119, 119, 119, 119, 128, 145, 180, 202, 209, 210, 225, 227, 280, 280, 282, 282, 296, 329, 329, 358, 371, 371, 395, 414, 555, 557, 657, 660, 677, 678, 725, 739, 756]}}, "density_of_states": {"bin_width_cm-1": 40, "percent_of_modes": [0, 7, 18, 8, 6, 9, 6, 7, 6, 4, 4, 0, 0, 0, 3, 1, 5, 4, 6], "percent_imaginary": 4.2}, "mean_frequency_cm-1": null, "zero_point_energy_meV_per_atom": null, "vibrational_entropy_J_per_K_mol_atoms": null, "isochoric_heat_capacity_J_per_K_mol_atoms": null}, "structure": {"cell": {"a": 5.695, "c": 7.021}, "sites": [["Sr", "1a", 0, 0, 0], ["Sr", "2d", "1/3", "2/3", 0.3489], ["Mn", "1b", 0, 0, 0.5], ["Sb", "2d", "1/3", "2/3", 0.8303], ["O", "3e", 0.5, 0, 0], ["O", "6i", 0.1704, 0.8296, 0.6778]], "relaxed_in": "r²SCAN+U (U = 1.7 eV on Mn)", "starting_structure": "a calculated one from the Alexandria database"}, "ground_state": {"method": "r²SCAN+U", "program": "our DFT code", "energy_above_hull_meV_per_atom": 26, "magnetic_order": "antiferromagnetic"}, "notes_on_the_results": {"notes": ["For the interpolation, each force constant is shared among its pair's periodic images, with weights that fall as the seventh power of their distance, and the shares are then adjusted to meet Born and Huang's conditions of rotational invariance and zero stress. That leaves the modes at the superlattice's own wavevectors as they were calculated.", "The imaginary modes weren't calculated again with more k-points, although too few can make one where the bands are steep.", "There are imaginary modes at 6 of the 6 wavevectors that were calculated. The lowest calculated mode is 154i cm⁻¹ at A. It has 100% of its kinetic energy on O. O moves furthest. So the crystal, as calculated, would distort at 0 K, unless zero-point motion prevents it. Heat can make such a structure stable, which harmonic phonons can't show.", "The sums over the modes don't count as values, since they need every mode to be real. With every imaginary mode, which is 4.2% of all, taken as a real one of the same size, the sums over the zone give a mean frequency of 294 cm⁻¹, a zero-point energy of 54.6 meV per atom, and at 298 K an entropy of 25.8 and a heat capacity of 20.4 J/(K·mol of atoms). The lowest gap in the spectrum runs from 427 to 555 cm⁻¹.", "It's calculated as a metal, without LO–TO splitting, so if the real crystal has a gap, the top of each band of modes may be too low.", "The forces are those of its calculated antiferromagnetic order at 0 K.", "The dispersion's lines are in the reciprocal axes of the conventional cell, and run from Γ up to the wave that doubles the primitive cell. A point with * is interpolated, which is least sure for the lowest branches, and can make a real mode imaginary, or an imaginary one real. The moments make some equivalent directions unlike. Each line is only one of those, and its indices don't say which.", "The remaining notes are on the crystal's structure and ground state.", "The crystal comes out as a metal with its U, which suits insulators: a U favours moments, and an order of charges or orbitals that would open a gap can be missed."]}, "run_times": {"this_property": ["Our DFT code, r²SCAN+U single point, 132 runs (spin-polarised): from 34 s (30 atoms, 128 k-points) to 2.4 min (60 atoms, 64 k-points) on 16 vCPUs (AMD EPYC), summing to 3.2 h.", "phonopy, phonon spectrum and thermal properties from given force constants (15 atoms): 3 s on 4 vCPUs (AMD EPYC).", "phonopy, phonon spectrum and thermal properties from given force constants (15 atoms): 8 s on 1 vCPU (Intel Xeon).", "phonopy, phonon density of states from given force constants (15 atoms): 3 s on 1 vCPU (Intel Xeon).", "phonopy, phonon dispersion from given force constants (15 atoms): 1 s on 1 vCPU (Intel Xeon).", "Together these used 51 vCPU-hours."]}}